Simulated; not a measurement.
{"formula": "Y4ScRh5", "space_group": "P4/mmm", "property": "surface energy and work function", "of": {"face": "(1 1 0)", "termination": "Y4ScRh5, with Y4ScRh5 at 2.38 Å beneath it as cut"}, "method": {"name": "r²SCAN on a slab", "program": "dft", "known_error": "In our r²SCAN tests, work functions were 0.2 eV too low on average and up to 0.7 (37 faces of 16 crystals), and five elements' mean surface energies within 21% of measurement; compounds' are untested."}, "notes": ["The surface stress is rough: in our test on one face of a metal, it went from 0.8 to 1.9 N/m with the mesh and the thickness.", "The slab is bare and stoichiometric. A learned potential (PET-OMat) chose its cut and starting positions, from which r²SCAN relaxed it. A reconstruction may have been missed, and no other thickness was tried."], "structure": {"cell": {"a": 3.359, "c": 17.05}, "sites": [["Y", "2g", 0, 0, 0.194], ["Y", "2g", 0, 0, 0.3979], ["Sc", "1a", 0, 0, 0], ["Rh", "1d", 0.5, 0.5, 0.5], ["Rh", "2h", 0.5, 0.5, 0.0897], ["Rh", "2h", 0.5, 0.5, 0.2955]], "relaxed_in": "r²SCAN", "starting_structure": "a calculated one from the Alexandria database", "slab": {"atoms": 50, "thickness_A": 11.9, "surface_cell": {"a": 4.75, "b": 17.05, "gamma": 90.0}}}, "values": {"surface_energy_J_per_m2": 1.42, "work_function_eV": 3.59, "tensile_surface_stress_averaged_over_directions_N_per_m": 2.8, "outer_atoms_move_out_from_slab_middle_A": {"Rh": {"least": -0.3, "greatest": -0.12}, "Y": 0.17, "Sc": -0.28}}, "ground_state": {"method": "r²SCAN", "program": "dft", "energy_above_hull_meV_per_atom": 18, "magnetic_order": "none"}, "notes_on_the_results": {"notes": ["The cut breaks 19.8 Y–Rh (2.94 to 2.97 Å), 12.3 Rh–Rh (3.36 Å), 9.9 Y–Y (3.36 Å), 4.9 Sc–Rh (2.83 Å) and 2.5 Sc–Sc (3.36 Å) bonds per nm², for the two new faces together."]}, "run_times": {"this_property": ["The learned potential PET-OMat, first guess at the structure, which DFT may not use (10 atoms): 6 s on 4 vCPUs (AMD EPYC).", "The learned potential PET-OMat, screening and relaxations of candidate slabs, 3 runs (at most 112 atoms): from 27 s (1 face) to 2.6 min (15 faces) on 16 vCPUs, summing to 3.7 min.", "r²SCAN relaxation in a fixed cell, 7 runs (cell with vacuum): from 19 s (10 atoms, 121 k-points, 4 steps) to 2.9 min (40 atoms, 33 k-points, 5 steps) on 16 vCPUs (Intel Xeon), summing to 10 min.", "r²SCAN single point, 10 runs: from 15 s (10 atoms, 1,156 k-points) to 3.0 min (50 atoms, 48 k-points, cell with vacuum) on 16 vCPUs (Intel Xeon), summing to 12 min.", "r²SCAN single point (10 atoms, 289 k-points, cell with vacuum): 79 s on 4 vCPUs (Intel Xeon).", "Together these used 6.9 vCPU-hours.", "These runs were for 7 cuts of its faces together."]}}